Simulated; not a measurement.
{"formula": "CsSr2Cl5", "space_group": "Immm", "property": "lattice thermal conductivity", "of": {"temperature_K": 600}, "method": {"name": "the phonons' Boltzmann equation with three-phonon, four-phonon and isotope scattering, and wave-like tunnelling between branches, on forces from r²SCAN+rVV10", "program": "The DFT code, phono3py 4.13 and FourPhonon 1.3, with our own scripts for the force constants", "known_error": "In our tests near 300 K, some in PBEsol, crystals that were too anharmonic for this method or had imaginary modes came out at 0.3 to 4 times the measured value."}, "notes": ["The crystal is taken as perfectly ordered, and any mixing of its elements on one kind of site, as in a solid solution, would usually lower the conductivity, and greatly if their masses differ widely.", "Wavevectors q are in the reciprocal axes of the conventional cell.", "The remaining notes are on the crystal's structure and ground state.", "The gap of a halide in r²SCAN+rVV10 is typically 25 to 35% too narrow, by our tests."], "caution": "Some of these results are doubtful; see the notes after them.", "structure": {"cell": {"a": 4.407, "b": 7.285, "c": 15.278}, "sites": [["Cs", "2a", 0, 0, 0], ["Sr", "4j", 0.5, 0, 0.3152], ["Cl", "2d", 0.5, 0, 0.5], ["Cl", "8l", 0, 0.2617, 0.3431]], "relaxed_in": "r²SCAN+rVV10", "starting_structure": "a calculated one from the Alexandria database"}, "values": {"conductivity_W_per_m_K": null}, "ground_state": {"method": "r²SCAN+rVV10", "program": "dft", "energy_above_hull_meV_per_atom": 28, "magnetic_order": "none"}, "notes_on_the_results": {"notes": ["The conductivity isn't settled, since in displacements as large as thermal motion's at 600 K the cubic forces are 35.4% of the harmonic ones, and we trust force constants of the lattice at rest only up to 30%. The fitted force constants give no imaginary phonon.", "Its phonons' widths are on average 10.1% of their frequencies, where we trust this perturbation theory only up to 8%. Without four-phonon scattering, whose calculated rates are unsure once they are so high, the mean width would be 5.7%. The solution itself came to 0.56 W/(m K), as a mean over directions. That and the figures below may be far off, and count as no values. In our tests, crystals that were too anharmonic mostly came out at 0.4 to 0.9 times their measured conductivities, but CuI at 4 times. The force constants were fitted to the forces in 140 randomly displaced supercells, with Born charges found by perturbation theory with r²SCAN.", "By direction, the solution came to 0.53 W/(m K) along a, 0.63 along b and 0.52 along c.", "The heat capacity is 1.34 MJ/(m³ K). In displacements as large as classical thermal motion's, the cubic forces are 35% of the harmonic ones. The strongest bonds set that figure, which says little of a loosely held atom. Over all the modes, most of which carry little heat, the phonons' widths are on average 10.1% of their frequencies, and would be 5.7% without four-phonon scattering. Four-phonon collisions make 29% of the scattering of those that carry the heat.", "Half of the heat is carried by phonons below 40 cm⁻¹, and nine tenths below 150, in a spectrum that reaches 273 and whose widest gap runs from 229 to 243. Half is carried by free paths of over 2.4 nm, in modes that hold 2.4% of the heat capacity. Half is carried by phonons that are faster than 1.7 km/s, and half by those that live longer than 1.6 ps. These medians follow whichever modes still carry the heat, so more scattering can raise them.", "By frequency, in steps of 20 cm⁻¹ from zero, the shares of the heat are 19, 31, 10, 11, 7, 5, 5, 5 and 3%, with 5% above 180. By branch, counted from the lowest at each wavevector, the first 6 carry 17, 22, 16, 4, 3 and 7%, and the other 18 together 32%.", "These are the 8 modes with the largest shares of the heat on this mesh of 1,350 wavevectors, each with its number of equivalent wavevectors, its frequency, speed and lifetime, and their joint share: branch 3 at q = (0, 0, 1/5), ×2, 17 cm⁻¹, 3.8 km/s, 14 ps, 2.2%; branch 2 at q = (1/15, 0, 1/5), ×4, 14 cm⁻¹, 2.0 km/s, 21 ps, 1.9%; branch 3 at q = (1/15, 1/9, 1/5), ×8, 29 cm⁻¹, 3.3 km/s, 4.6 ps, 1.9%; branch 3 at q = (0, 1/9, 1/5), ×4, 26 cm⁻¹, 3.7 km/s, 5.9 ps, 1.8%; branch 3 at q = (1/15, 0, 0), ×2, 17 cm⁻¹, 3.3 km/s, 11 ps, 1.6%; branch 1 at q = (1/15, 1/9, 1/5), ×8, 17 cm⁻¹, 2.0 km/s, 10 ps, 1.6%; branch 3 at q = (1/15, 0, 1/5), ×4, 23 cm⁻¹, 3.3 km/s, 6.1 ps, 1.4%; branch 2 at q = (1/15, 1/9, 0), ×4, 15 cm⁻¹, 2.0 km/s, 14 ps, 1.3%. The modes nearest Γ also stand for the longer waves that the mesh misses, so their shares, and those of the lowest frequencies, depend on the mesh. The four-phonon rates are sampled at random, so the lifetime and share of a mode that is scattered mostly that way can be far off.", "It would be 34% higher without four-phonon scattering, the same with one isotope of each element, and the same by relaxation times, which treat every collision as resisting the flow. Tunnelling between modes gives 34% of it, or 0.19 W/(m K), which is left out of the shares of the heat above. Our own correction for the longest sound waves, which phono3py's mesh samples poorly, gives 6% of the conductivity. In grains of 100 nm, whose walls scatter every phonon, it is 0.53 W/(m K), or 95% as much. That includes 0.19 W/(m K) of tunnelling, which was calculated again with the walls' scattering added to the modes' widths. Of the heat in those grains, tunnelling aside, half is carried below 46 cm⁻¹ and nine tenths below 153, and the lowest three branches carry 50%. With tunnelling, the conductivity within such a grain is 0.49 W/(m K) along a, 0.60 along b and 0.49 along c. Tunnelling isn't calculated again for the mean values without four-phonon scattering and with one isotope of each element, but is held at 0.19 W/(m K).", "By the fitted force constants, the lowest optical mode at Γ is 40 cm⁻¹, moving the atoms mostly along a, with 72% of its kinetic energy on Cs, 16% on Sr and 12% on Cl; and the lowest mode of the waves that double the cell, at the zone-boundary point q = (0, 0, 1), is 33 cm⁻¹, moving the atoms mostly along a, with 97% of its kinetic energy on Cs. Under 40 cm⁻¹ the fit can be off by tens of cm⁻¹, and can hide a weak instability. A mode can be low because its atoms are heavy, so these shares needn't show which atom is held most loosely.", "At 600 K its phonons are strongly damped. Heat then also shifts their frequencies, which is left out, and can change the value by a third or more.", "A separate calculation of its harmonic spectrum, by frozen waves, found no imaginary mode at its own wavevectors.", "The remaining notes are on the crystal's structure and ground state.", "The crystal lies 28 meV per atom above another structure of this formula, one built by analogy with a form of TlSr₂Cl₅, in space group P2_1/c."]}, "run_times": {"this_property": ["Drawing of randomly displaced supercells: 1 s on 4 vCPUs (AMD EPYC).", "r²SCAN+rVV10 single point, 76 runs: from 6 s (32 atoms, 2×2×2 k-mesh) to 25 s (40 atoms, 6 k-points) on 16 vCPUs, summing to 11 min.", "r²SCAN+rVV10 single point, 68 runs: from 11 s (24 atoms, 4 k-points) to 36 s (40 atoms, 3 k-points) on 4 vCPUs (Intel Xeon), summing to 21 min.", "r²SCAN DFPT permittivity and Born charges with their ground state (8 atoms, 48 k-points, further k-points of its own for the field's response): 11 s on 16 vCPUs (AMD EPYC).", "phono3py and FourPhonon, phonon Boltzmann transport with three-phonon scattering and randomly sampled four-phonon processes, after a fit of force constants to given forces (8 atoms, 1,350 three-phonon q-points): 5.5 min on 16 vCPUs (AMD EPYC).", "Together these used 6.0 vCPU-hours."]}}